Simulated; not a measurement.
{"formula": "Hf2TiAuC", "space_group": "P4/mmm", "property": "electric field gradients and quadrupole couplings", "method": {"name": "r²SCAN", "program": "dft", "known_error": "These runs use's own PAW data, which differ from the ground state's."}, "notes": ["The gradients are for atoms at rest. Vzz is the tensor's principal value of largest size. A coupling is the size of eQVzz/h, for the isotope's tabulated quadrupole moment Q (Stone, IAEA, INDC(NDS)-0833, 2021).", "Spin–orbit coupling is left out, which can move the gradients at and beside Hf and Au. In our tests it moved some heavy elements' by next to nothing, and Bi's in Bi₂Se₃ by over half."], "caution": "Some of these results are doubtful; see the notes after them.", "values": {"sites": {"Hf": {"Vzz_1e21_V_per_m2": -49.2, "asymmetry": 0.0, "isotope": "177Hf", "quadrupole_coupling_size_MHz": 4013, "highest_NQR_line_MHz": 860}, "Ti": {"Vzz_1e21_V_per_m2": -13.7, "asymmetry": 0.0, "isotope": "49Ti", "quadrupole_coupling_size_MHz": 82.0, "highest_NQR_line_MHz": 17.6}, "Au": {"Vzz_1e21_V_per_m2": -4.69, "asymmetry": 0.0, "Vzz_axis": "along c", "isotope": "197Au", "quadrupole_coupling_size_MHz": 62.1, "highest_NQR_line_MHz": 31.0}, "C": {"Vzz_1e21_V_per_m2": -0.19, "asymmetry": 0.0}}}, "structure": {"cell": {"a": 4.436, "c": 4.191}, "sites": [["Hf", "2e", 0, 0.5, 0.5], ["Ti", "1a", 0, 0, 0], ["Au", "1c", 0.5, 0.5, 0], ["C", "1b", 0, 0, 0.5]], "relaxed_in": "r²SCAN", "starting_structure": "a calculated one from the Alexandria database"}, "ground_state": {"method": "r²SCAN", "program": "dft", "energy_above_hull_meV_per_atom": 64, "magnetic_order": "none"}, "notes_on_the_results": {"notes": ["By Löwdin's projections in the DFT code, Au's d orbitals hold 9.47 electrons, and dxy + dx²−y² − (dxz + dyz)/2 − dz² is +0.03, with z along the axis of Vzz. These counts move charge from anions to cations, so they compare only between sites with like neighbours, and to about 0.03 electron. A positive imbalance makes Vzz more positive, but uneven p orbitals, which aren't counted, often outweigh it.", "The gradient at Au is less sure than the known error says. Those of linear gold(I) were 11 to 38% too small, and those of square-planar gold(III) up to 1.9 mm/s off, most of all where the measured one is near zero.", "At Hf, Ti and C, a coarser mesh of k-points may change the gradient by up to a quarter, or by 0.04 × 10²¹ V/m² where it is small."]}, "run_times": {"this_property": ["r²SCAN single point with electric field gradients (5 atoms, 4,732 k-points): 1.7 min on 4 vCPUs (Intel Xeon).", "r²SCAN single point with electric field gradients on a coarser k-mesh as a check (5 atoms, 2,156 k-points): 23 s on 4 vCPUs (Intel Xeon).", "r²SCAN single point (5 atoms, 1,024 k-points): 16 s on 4 vCPUs (AMD EPYC).", "Together these used 9.3 vCPU-minutes."]}}